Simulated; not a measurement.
{"formula": "RbCuScSe3", "space_group": "Cmcm", "property": "relaxed structure and formation energy", "method": {"name": "r²SCAN+rVV10", "program": "dft"}, "notes": ["A learned potential took the relaxation's first steps, and DFT finished it. No distortion of lower symmetry was looked for, except any that an order of spins or orbitals brings, so the crystal may be unstable against one.", "The hull is built from a list of measured and predicted phases of these elements, in the same method. Most of those were relaxed by a learned potential and then loosely by DFT, which in a few left the potential's cell as it was.", "In our tests the cohesive energies of 22 transition metals missed by 0.4 eV per atom on average, and a compound carries its elements' errors in proportion.", "The states at the Fermi level are averaged over about 0.1 eV.", "A label such as Se1 counts that element's sites, in the structure's order.", "The formation energy is relative to bcc Rb, fcc Cu, hcp Sc (ferromagnetic in r²SCAN+rVV10, unlike the real metal; the moments lower that metal by about 40 meV per Sc atom) and trigonal Se.", "Our list of phases has no other structure of this formula, so none was compared."], "structure": {"cell": {"a": 3.806, "b": 15.406, "c": 10.186}, "sites": [["Rb", "4c", 0, 0.2538, 0.25], ["Cu", "4c", 0, 0.5344, 0.25], ["Sc", "4a", 0, 0, 0], ["Se", "4c", 0, 0.9376, 0.25], ["Se", "8f", 0, 0.3807, 0.5546]], "relaxed_in": "r²SCAN+rVV10", "before_relaxation": {"source": "a calculated one from the Alexandria database", "space_group": "Cmcm", "cell": {"a": 3.875, "b": 15.967, "c": 10.192}, "sites": [["Rb", "4c", 0, 0.2511, 0.25], ["Cu", "4c", 0, 0.5282, 0.25], ["Sc", "4a", 0, 0, 0], ["Se", "4c", 0, 0.934, 0.25], ["Se", "8f", 0, 0.3853, 0.5567]]}}, "values": {"formation_energy_eV_per_atom": -1.3, "energy_above_hull_meV_per_atom": 16, "cohesive_energy_eV_per_atom": 4.18, "band_gap_eV": 0.0, "states_at_fermi_level_per_eV_per_atom": 0.6, "unenhanced_sommerfeld_coefficient_mJ_per_K2_per_mol_of_atoms": 1.41, "density_g_per_cm3": 4.79, "volume_Å3_per_atom": 24.89, "magnetic_order": "none", "dimensions_of_bonding": 3, "is_polar": false, "nearest_neighbours_Å": {"Cu–Se": 2.38, "Sc–Se": 2.7, "Rb–Se": 3.41}, "neighbours": {"Rb": "8 Se (2 at 3.41, 4 at 3.45 and 2 at 3.67 Å)", "Cu": "4 Se (2 at 2.38 and 2 at 2.42 Å) and 4 Sc at 3.22 Å [CuSe₄ tetrahedron, angles 104 to 113°]", "Sc": "6 Se (4 at 2.70 and 2 at 2.72 Å) and 4 Cu at 3.22 Å [ScSe₆ octahedron]", "Se1": "2 Cu at 2.42 Å (104° apart), 2 Sc at 2.72 Å and 2 Rb at 3.41 Å", "Se2": "1 Cu at 2.38 Å, 2 Sc at 2.70 Å and 3 Rb (2 at 3.45 and 1 at 3.67 Å)"}, "shortest_distances_of_other_pairs_Å": {"Rb–Rb": 3.81, "Cu–Cu": 3.81, "Sc–Sc": 3.81, "Rb–Cu": 3.88}, "lowest_mixture_of_other_formulas": [{"formula": "RbSc3Se5", "space_group": "C2/m", "share_of_atoms": 0.409, "formation_energy_eV_per_atom": -1.951, "structure_is_by_analogy": true}, {"formula": "RbCu2Se2", "space_group": "I4/mmm", "share_of_atoms": 0.379, "formation_energy_eV_per_atom": -0.65, "structure_is_by_analogy": true}, {"formula": "RbScSe2", "space_group": "R-3m", "share_of_atoms": 0.121, "formation_energy_eV_per_atom": -1.867, "structure_is_by_analogy": true}, {"formula": "RbCuSe4", "space_group": "P2_12_12_1", "share_of_atoms": 0.091, "formation_energy_eV_per_atom": -0.491, "structure_is_from": "the Materials Project"}], "energy_above_that_mixture_meV_per_atom": 16}, "notes_on_the_results": {"notes": ["Through its 4 Se, Cu shares edges with 4 Sc, and corners with 2 Cu (Cu–Se–Cu 104°). Through its 6 Se, Sc shares edges with 4 Cu and 2 Sc, and corners with 2 Sc (Sc–Se–Sc 139°). That count leaves out Rb.", "No lower state came from starting with parallel or opposed spins."], "on_the_method": {"known_error": "On compounds with a large volume per atom in our tests, it missed measured formation enthalpies by 0.06 eV per atom and volumes by 1.7% on average. Its competing phases and elements may have used any of our builds. Put on one zero, their energies agreed within 0.13 meV per atom in nine of ten, but about one magnetic run in fifty ended in another state."}}, "run_times": {"relaxation_and_ground_state": ["The learned potential PET-MAD, first guess at the structure, which DFT may not use (12 atoms): 15 s on 4 vCPUs (AMD EPYC).", "r²SCAN+rVV10 single point, 3 runs (12 atoms): from 25 s (144 k-points, light settings) to 32 s (48 k-points, spin-polarised) on 4 vCPUs (Intel Xeon), summing to 86 s.", "r²SCAN+rVV10 single point, 9 runs: from 9 s (12 atoms, 320 k-points) to 46 s (24 atoms, 72 k-points, spin-polarised, light settings) on 16 vCPUs, summing to 3.5 min.", "r²SCAN+rVV10 relaxation, 2 runs (12 atoms): 12 s (320 k-points, 4 steps) and 18 s (120 k-points, 5 steps) on 16 vCPUs.", "r²SCAN+rVV10 single point with band energies (12 atoms, 144 k-points, bands at 168 k-points): 20 s on 16 vCPUs (Intel Xeon).", "Together these used 77 vCPU-minutes."]}}